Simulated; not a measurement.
{"formula": "Y7Ni2S2", "space_group": "Imm2", "property": "magnetic moments under pressure", "method": {"name": "r²SCAN, from cells of slightly less and more volume with the shape and atoms relaxed, at 0 K", "program": "dft", "known_error": "In our tests of r²SCAN on three strongly magnetic metals, the net moment's fall with pressure was within 12% of the measured one in two of them, but three times too small in YFe₂, and in 29 crystals whose d ln m/d ln V was 1 or more, another meta-GGA found no magnetic order in half, and typically differed by a factor of two in the rest."}, "caution": "The crystal's structure or ground state is in some doubt; see the notes after the results.", "values": {"log_moment_slope_with_log_volume": 1.45, "hydrostatic_bulk_modulus_GPa": 59.7}, "structure": {"cell": {"a": 3.743, "b": 14.96, "c": 9.345}, "sites": [["Y", "2a", 0, 0, 0], ["Y", "4d", 0, 0.1193, 0.3878], ["Y", "4d", 0, 0.3115, 0.5915], ["Y", "4d", 0, 0.3689, 0.2383], ["Ni", "4d", 0, 0.241, 0.8918], ["S", "2a", 0, 0, 0.6299], ["S", "2b", 0, 0.5, 0.7386]], "relaxed_in": "r²SCAN", "starting_structure": "a calculated one from the Open Quantum Materials Database"}, "ground_state": {"method": "r²SCAN", "program": "dft", "energy_above_hull_meV_per_atom": 65, "magnetic_order": "ferromagnetic", "kind_of_order_is_decided_in_this_method": false}, "notes_on_the_results": {"notes": ["With 2% less and more volume (steps of 0.02 in ln V), and the shape and atoms relaxed, in the same magnetic order, the pressure changes by +1.24 and −1.15 GPa, which is a bulk modulus of 59.7 GPa. Each 1% of volume changes a by 0.17%, b by 0.31% and c by 0.52%.", "The integral of the spin density's size, which is 0.19 μB per atom, changes by −2.68% when squeezed and by +3.13% when stretched, so d ln m/d ln V is 1.45. The net moment changes by −0.017 and −0.004 μB per formula unit.", "The remaining notes are on the crystal's structure and ground state.", "The magnetic order is undecided, since the lowest states are too close to rank with confidence. DFT often gives a metal weak moments that the real one lacks, so this one's may not be real."]}, "run_times": {"this_property": ["r²SCAN relaxation in a fixed cell, 6 runs (11 atoms, 432 k-points, spin-polarised): from 2.0 min (1 step) to 4.8 min (3 steps) on 16 vCPUs (Intel Xeon), summing to 21 min."]}}